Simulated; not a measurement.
{"formula": "Rh2O3", "space_group": "R-3c", "property": "lattice thermal conductivity", "of": {"temperature_K": 300}, "method": {"name": "the phonons' Boltzmann equation with three-phonon, four-phonon and isotope scattering, and wave-like tunnelling between branches, on forces from r²SCAN", "program": "The DFT code, phono3py 4.13 and FourPhonon 1.3, with our own scripts for the force constants", "known_error": "In our test of r²SCAN near 300 K on 44 crystals that are bonded in three dimensions, it lay typically 13% above single crystals' measured values and 50% above polycrystals', and one in ten was off by a factor of 2."}, "notes": ["The conductivity is a mean over directions, for the perfect lattice as it is at 0 K, whether or not that survives to this temperature.", "The force constants were fitted to the forces in 96 randomly displaced supercells, with Born charges found by perturbation theory with r²SCAN.", "The strongest bonds set the cubic forces' share, which says little of a loosely held atom.", "The carriers' medians are weighted by the heat that each mode carries, and that of the free path needn't be the product of the other two. These medians follow whichever modes still carry the heat, so more scattering can raise them.", "Branches are counted from the lowest at each wavevector.", "The phonons' mesh has 1,089 wavevectors, and a listed mode's share of the heat is that of all its equivalent wavevectors together. The modes nearest Γ also stand for the longer waves that the mesh misses, so their shares, and those of the lowest frequencies, depend on the mesh.", "The grains' walls are taken to scatter every phonon. The values by axis within one grain have the bulk crystal's tunnelling.", "Wavevectors q are in the reciprocal axes of the conventional cell.", "The remaining notes are on the crystal's structure and ground state.", "A real form can lie above another if it is made at high pressure or temperature. DFT can also misrank two forms, as r²SCAN puts rutile above anatase, and hcp Co above bcc."], "caution": "The crystal's structure or ground state is in some doubt; see the notes after the results.", "values": {"conductivity_W_per_m_K": 67, "conductivity_by_axis_W_per_m_K": {"a": 66, "b": 66, "c": 67}, "isotopically_pure_conductivity_W_per_m_K": 67, "conductivity_in_100_nm_grains_W_per_m_K": 26, "conductivity_by_axis_within_one_100_nm_grain_W_per_m_K": {"a": 27, "b": 27, "c": 25}, "frequency_below_which_heat_is_carried_in_100_nm_grains_cm-1": {"50%": 142, "90%": 247}, "percent_of_heat_by_the_lowest_three_branches_in_100_nm_grains": 62, "lattice_thermal_diffusivity_mm2_per_s": 24, "isochoric_heat_capacity_MJ_per_m3_K": 2.81, "heat_carriers": {"median_free_path_nm": 170, "median_speed_km_per_s": 3.7, "median_lifetime_ps": 40, "percent_of_heat_capacity_that_carries_half_the_heat": 1.9}, "frequency_below_which_heat_is_carried_cm-1": {"50%": 102, "90%": 224}, "percent_of_heat_by_frequency_cm-1": {"0 to 25": 2, "25 to 50": 16, "50 to 75": 14, "75 to 100": 17, "100 to 125": 14, "125 to 150": 11, "150 to 175": 7, "175 to 200": 4, "200 to 225": 5, "225 to 250": 6, "over 250": 4}, "percent_of_heat_by_branch": {"1": 35, "2": 17, "3": 28, "4": 3, "5": 4, "6": 2, "7 to 30": 12}, "modes_that_carry_the_most_heat": [{"branch": 3, "at": "q = (1/11, 0, 0)", "equivalent_wavevectors": 6, "frequency_cm-1": 47, "speed_km_per_s": 7.0, "lifetime_ps": 210, "percent_of_heat": 5.5}, {"branch": 3, "at": "q = (0, 0, 1/3)", "equivalent_wavevectors": 2, "frequency_cm-1": 51, "speed_km_per_s": 6.2, "lifetime_ps": 390, "percent_of_heat": 3.6}, {"branch": 1, "at": "q = (1/11, 0, 0)", "equivalent_wavevectors": 6, "frequency_cm-1": 24, "speed_km_per_s": 3.7, "lifetime_ps": 330, "percent_of_heat": 2.3}, {"branch": 1, "at": "q = (1/11, 0, 1/3)", "equivalent_wavevectors": 6, "frequency_cm-1": 34, "speed_km_per_s": 3.2, "lifetime_ps": 410, "percent_of_heat": 2.2}, {"branch": 1, "at": "q = (0, 1/11, 1/3)", "equivalent_wavevectors": 6, "frequency_cm-1": 34, "speed_km_per_s": 3.4, "lifetime_ps": 310, "percent_of_heat": 1.9}, {"branch": 3, "at": "q = (1/11, 1/11, 0)", "equivalent_wavevectors": 6, "frequency_cm-1": 81, "speed_km_per_s": 6.8, "lifetime_ps": 93, "percent_of_heat": 1.8}, {"branch": 3, "at": "q = (1/11, 0, 1/3)", "equivalent_wavevectors": 6, "frequency_cm-1": 75, "speed_km_per_s": 6.9, "lifetime_ps": 64, "percent_of_heat": 1.6}, {"branch": 1, "at": "q = (1/11, 1/11, 1/3)", "equivalent_wavevectors": 12, "frequency_cm-1": 48, "speed_km_per_s": 3.8, "lifetime_ps": 120, "percent_of_heat": 1.5}], "heat_capacity_weighted_anharmonic_linewidth_percent_of_frequency": 0.4, "cubic_forces_at_classical_thermal_displacements_percent_of_harmonic": 12, "four_phonon_percent_of_heat_carrying_phonons_scattering": 2, "tunnelling_percent_of_conductivity": 0}, "structure": {"cell": {"a": 5.139, "c": 13.878}, "sites": [["Rh", "12c", 0, 0, 0.151], ["O", "18e", 0.2998, 0, 0.25]], "relaxed_in": "r²SCAN", "starting_structure": "a calculated one from the Materials Project"}, "ground_state": {"method": "r²SCAN", "program": "dft", "energy_above_hull_meV_per_atom": 7, "magnetic_order": "none"}, "notes_on_the_results": {"notes": ["The conductivity would be 2% higher without four-phonon scattering, and 1% lower in the relaxation-time approximation.", "Our own correction for the longest sound waves, which phono3py's mesh samples poorly, gives 10% of the conductivity.", "By the fitted force constants, the lowest optical mode at Γ is 200 cm⁻¹, moving the atoms mostly along c, with 97% of its kinetic energy on Rh; and the lowest mode of the waves that double the cell, at q = (0, 1/2, 1), is 128 cm⁻¹, moving the atoms mostly along c, with 83% of its kinetic energy on Rh and 17% on O.", "A separate calculation of its harmonic spectrum, by frozen waves, found no imaginary mode at its own wavevectors.", "The remaining notes are on the crystal's structure and ground state.", "The crystal lies 7 meV per atom above another structure of this formula, one from the Materials Project in space group Pbca.", "In our tests on compounds of Rh, Ir, Pd, Pt or Au with oxygen or a halogen, so narrow a gap in r²SCAN was typically 45 to 65% narrower than HSE06's, which may itself be too wide."]}, "run_times": {"this_property": ["Drawing of randomly displaced supercells: 1 s on 4 vCPUs (AMD EPYC).", "r²SCAN single point, 58 runs: from 10 s (50 atoms, 12 k-points) to 29 s (50 atoms, 3×3×3 k-mesh) on 16 vCPUs (AMD EPYC), summing to 14 min.", "r²SCAN single point, 42 runs: from 17 s (30 atoms, 18 k-points) to 31 s (40 atoms, 16 k-points) on 4 vCPUs (AMD EPYC), summing to 17 min.", "r²SCAN DFPT permittivity and Born charges with their ground state (10 atoms, 6×6×6 k-mesh, further k-points of its own for the field's response): 26 s on 4 vCPUs (Intel Xeon Platinum 8488C).", "phono3py and FourPhonon, phonon Boltzmann transport with three-phonon scattering and randomly sampled four-phonon processes, after a fit of force constants to given forces (10 atoms, 1,089 three-phonon q-points): 3.8 min on 16 vCPUs (Intel Xeon).", "Together these used 5.8 vCPU-hours."]}}